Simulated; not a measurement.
{"formula": "CoNi5Ga6", "space_group": "Immm", "property": "plasma frequency and Fermi velocity", "method": {"name": "r²SCAN", "program": "The DFT code and BoltzTraP2 26.3.1", "known_error": "In our tests on 28 metals, its plasma frequencies missed the measured ones by 13% in the median and were mostly too high, most of all in the magnets Fe and FeSn, at 1.7 and 2.6 times the measured."}, "notes": ["BoltzTraP2 interpolated the bands from 11154 irreducible k-points. The sums over the Fermi surface are at 300 K, without spin–orbit coupling. The plasma frequency is Drude's, unscreened. All electrons are taken to have one mean free path λ, which isn't calculated. Correlations that make electrons heavier are left out.", "These are the figures of the magnetic order that is given, and can change much with that order.", "The remaining notes are on the crystal's structure and ground state.", "r²SCAN puts the magnetic metals Cr, Fe and Co too low in energy beside many of their compounds, so one that has been made can seem unstable, most of all where that element is among its competing phases.", "r²SCAN can give a metal moments that are too large, or that the real one lacks, and can choose the wrong order."], "structure": {"cell": {"a": 4.085, "b": 5.723, "c": 12.252}, "sites": [["Co", "2a", 0, 0, 0], ["Ni", "2d", 0.5, 0, 0.5], ["Ni", "4i", 0, 0, 0.3312], ["Ni", "4j", 0.5, 0, 0.1651], ["Ga", "4h", 0, 0.2479, 0.5], ["Ga", "8l", 0, 0.2509, 0.1666]], "relaxed_in": "r²SCAN", "starting_structure": "a calculated one from the Alexandria database"}, "values": {"plasma_frequency_eV": 5.23, "rms_fermi_velocity_1e5_m_per_s": 5.81, "resistivity_times_mean_free_path_1e-16_ohm_m2": 11.1, "lowest_plasma_frequency_eV": 4.58, "highest_plasma_frequency_eV": 5.61, "resistivity_times_mean_free_path_along_best_axis_1e-16_ohm_m2": 9.82, "resistivity_times_mean_free_path_along_worst_axis_1e-16_ohm_m2": 14.8}, "ground_state": {"method": "r²SCAN", "program": "dft", "energy_above_hull_meV_per_atom": 47, "magnetic_order": "antiferromagnetic"}, "notes_on_the_results": {"notes": ["The plasma frequency is 5.61 eV along a, 5.45 along b and 4.58 along c, with a root mean square of 5.23. On their own k-mesh, these sums have 0.37 states per eV and atom at the Fermi level.", "The resistivity times λ is 9.82 × 10⁻¹⁶ Ω m² along a, 9.94 along b and 14.8 along c, with a harmonic mean of 11.1.", "The remaining notes are on the crystal's structure and ground state.", "The crystal's relaxation began in space group C2/m with 12 atoms in the primitive cell, and ended within 0.03 Å of the higher symmetry of space group Immm."]}, "run_times": {"this_property": ["r²SCAN single point with band energies, 69 runs (24 atoms, 288 k-points, spin-polarised): from 88 s (bands at 290 k-points) to 6.2 min (bands at 310 k-points) on 16 vCPUs, summing to 3.9 h.", "BoltzTraP2, band interpolation and Boltzmann transport, 4 runs (24 atoms, 26 bands): from 6 s (78 irreducible k-points) to 18 s (1,514 irreducible k-points) on 4 vCPUs (AMD EPYC), summing to 41 s.", "BoltzTraP2, band interpolation and Boltzmann transport, 2 runs (24 atoms, 26 bands): 60 s (4,060 irreducible k-points) and 6.3 min (11,154 irreducible k-points) on 32 vCPUs (AMD EPYC).", "Together these used 66 vCPU-hours."]}}